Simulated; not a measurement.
{"formula": "IrSb3", "space_group": "Im-3", "property": "infrared spectrum", "method": {"name": "r²SCAN, from the harmonic vibrations at Γ and the Born charges", "program": "dft", "known_error": "In our tests of r²SCAN on 200 measured infrared and Raman lines of 41 crystals, half of the frequencies were within 1.6% and nine in ten within 7%, soft ones worst, but no intensity was compared with a measurement."}, "notes": ["By symmetry, the optical modes are 2Ag + 2Eg + 4Tg, seen in Raman spectra alone; 7Tu, seen in infrared spectra alone; and 2Au + 2Eu, seen in neither.", "Only a few kinds of bond are examined in naming a mode's motion, so it may also stretch others.", "The lines are at their harmonic, transverse frequencies. Stability away from Γ wasn't calculated. Intensities are areas, averaged over directions and for a mole of the formula as it's written. A relative one has the largest as 100, and is null where symmetry forbids the line. Only the main shares of the kinetic energy are given.", "The values leave out spin–orbit coupling."], "caution": "Some of these results are doubtful; see the notes after them.", "values": {"infrared_active_lines": 7, "strongest_line_cm-1": 181, "its_intensity_km_per_mol": 197, "total_intensity_km_per_mol": 847, "highest_polar_longitudinal_frequency_cm-1": 212, "lines": [{"frequency_cm-1": 86, "symmetry": "Tg", "relative_intensity": null, "raman_active": true, "kinetic_energy": "Sb 100%"}, {"frequency_cm-1": 88, "symmetry": "Tu", "relative_intensity": 2, "raman_active": false, "kinetic_energy": "Sb 92%"}, {"frequency_cm-1": 97, "symmetry": "Au", "relative_intensity": null, "raman_active": false, "kinetic_energy": "Ir 64%, Sb 36%"}, {"frequency_cm-1": 109, "symmetry": "Eu", "relative_intensity": null, "raman_active": false, "kinetic_energy": "Ir 67%, Sb 33%"}, {"frequency_cm-1": 112, "symmetry": "Tu", "relative_intensity": 59, "raman_active": false, "kinetic_energy": "Sb 59%, Ir 41%"}, {"frequency_cm-1": 123, "symmetry": "Tg", "relative_intensity": null, "raman_active": true, "kinetic_energy": "Sb 100%"}, {"frequency_cm-1": 140, "symmetry": "Tu", "relative_intensity": 27, "raman_active": false, "kinetic_energy": "Ir 60%, Sb 40%"}, {"frequency_cm-1": 144, "symmetry": "Eg", "relative_intensity": null, "raman_active": true, "kinetic_energy": "Sb 100%"}, {"frequency_cm-1": 149, "symmetry": "Tu", "relative_intensity": 93, "raman_active": false, "kinetic_energy": "Ir 54%, Sb 46%"}, {"frequency_cm-1": 161, "symmetry": "Ag", "relative_intensity": null, "raman_active": true, "kinetic_energy": "Sb 100%"}, {"frequency_cm-1": 172, "symmetry": "Tg", "relative_intensity": null, "raman_active": true, "kinetic_energy": "Sb 100%", "motion": "stretches Ir–Sb"}, {"frequency_cm-1": 181, "symmetry": "Tu", "relative_intensity": 100, "raman_active": false, "kinetic_energy": "Sb 60%, Ir 40%", "motion": "stretches Ir–Sb"}, {"frequency_cm-1": 191, "symmetry": "Ag", "relative_intensity": null, "raman_active": true, "kinetic_energy": "Sb 100%"}, {"frequency_cm-1": 198, "symmetry": "Au", "relative_intensity": null, "raman_active": false, "kinetic_energy": "Sb 64%, Ir 36%", "motion": "stretches Ir–Sb"}, {"frequency_cm-1": 198, "symmetry": "Eg", "relative_intensity": null, "raman_active": true, "kinetic_energy": "Sb 100%"}, {"frequency_cm-1": 201, "symmetry": "Tu", "relative_intensity": 93, "raman_active": false, "kinetic_energy": "Sb 61%, Ir 39%", "motion": "stretches Ir–Sb"}, {"frequency_cm-1": 204, "symmetry": "Tg", "relative_intensity": null, "raman_active": true, "kinetic_energy": "Sb 100%", "motion": "stretches Ir–Sb"}, {"frequency_cm-1": 206, "symmetry": "Tu", "relative_intensity": 55, "raman_active": false, "kinetic_energy": "Sb 77%, Ir 23%", "motion": "stretches Ir–Sb"}, {"frequency_cm-1": 210, "symmetry": "Eu", "relative_intensity": null, "raman_active": false, "kinetic_energy": "Sb 67%, Ir 33%", "motion": "stretches Ir–Sb"}]}, "structure": {"cell": {"a": 9.327}, "sites": [["Ir", "8c", 0.25, 0.25, 0.25], ["Sb", "24g", 0, 0.1534, 0.3397]], "relaxed_in": "r²SCAN", "starting_structure": "a measured one from the Crystallography Open Database"}, "ground_state": {"method": "r²SCAN", "program": "dft", "energy_above_hull_meV_per_atom": 0, "magnetic_order": "none"}, "notes_on_the_results": {"notes": ["The second strongest line, at 149 cm⁻¹, is 93% as strong as the strongest, so a small error could make them change places.", "The Born charges, as means over directions and each element's atoms, are −5.92 for Ir and 1.97 for Sb. A line's dipole needn't follow from the mean Born charges, since their principal values run from 1.39 to 2.80 for Sb. A flat surface's strongest phonon polariton, at which the permittivity is −1, lies at 211 cm⁻¹.", "The remaining notes are on the crystal's structure and ground state.", "In r²SCAN, a gap as narrow as this crystal's is often half the real one, or less."]}, "run_times": {"this_property": ["r²SCAN DFPT Γ-point phonons, permittivity and Born charges with their ground state (16 atoms, 5×5×5 k-mesh, 9×9×9 k-mesh for the density and further k-points of its own for the field's response): 3.8 min on 16 vCPUs (AMD EPYC)."]}}